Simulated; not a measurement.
{"formula": "Ag8GeS6", "space_group": "Pna2_1", "property": "relaxed structure and ground state", "method": {"name": "r²SCAN", "program": "dft", "in_general": "The crystal is relaxed with density functional theory in a plane-wave PAW code, using r²SCAN, a meta-GGA functional, with spin. DFT starts from a learned potential's guess (PET-MAD or PET-OMat) where that lies near the starting structure, and from the starting structure too where the guess goes far. A few collinear magnetic orders are tried wherever a moment survives, and the relaxation keeps the starting symmetry unless such an order lowers it. All this is at 0 K, for perfectly ordered crystals, without zero-point energy, spin–orbit coupling, a Hubbard U or long-range dispersion forces."}, "values": {"volume_Å3_per_atom": 20.13, "density_g_per_cm3": 6.2, "formation_energy_eV_per_atom": -0.225, "cohesive_energy_eV_per_atom": 3.2, "band_gap_eV": 0.95, "least_direct_gap_eV": 0.95, "magnetic_order": "none"}, "structure": {"cell": {"a": 15.187, "b": 7.489, "c": 10.618}, "sites": [["Ag", "4a", 0.0137, 0.0175, 0], ["Ag", "4a", 0.059, 0.2337, 0.2236], ["Ag", "4a", 0.0683, 0.5725, 0.9048], ["Ag", "4a", 0.0911, 0.6064, 0.5825], ["Ag", "4a", 0.1324, 0.2698, 0.7582], ["Ag", "4a", 0.2234, 0.0057, 0.9714], ["Ag", "4a", 0.2305, 0.8765, 0.5755], ["Ag", "4a", 0.2407, 0.6353, 0.7945], ["Ge", "4a", 0.1234, 0.7317, 0.2372], ["S", "4a", 0.004, 0.7274, 0.1164], ["S", "4a", 0.1139, 0.8259, 0.7549], ["S", "4a", 0.1204, 0.2709, -0.0056], ["S", "4a", 0.1217, 0.4942, 0.3631], ["S", "4a", 0.1276, 0.9727, 0.3612], ["S", "4a", 0.2402, 0.7286, 0.1125]], "relaxed_in": "r²SCAN", "starting_structure": "a measured one from the Crystallography Open Database", "before_relaxation": {"space_group": "Pna2_1", "cell": {"a": 15.149, "b": 7.476, "c": 10.589}, "sites": [["Ag", "4a", 0.0169, 0.0104, 0], ["Ag", "4a", 0.0622, 0.2257, 0.2348], ["Ag", "4a", 0.0677, 0.5617, 0.9165], ["Ag", "4a", 0.0813, 0.5908, 0.5939], ["Ag", "4a", 0.127, 0.2231, 0.7741], ["Ag", "4a", 0.2237, 0, 0.9797], ["Ag", "4a", 0.2273, 0.8842, 0.5822], ["Ag", "4a", 0.2412, 0.6277, 0.8034], ["Ge", "4a", 0.1243, 0.7285, 0.2495], ["S", "4a", 0.0046, 0.73, 0.1295], ["S", "4a", 0.1136, 0.8131, 0.763], ["S", "4a", 0.1224, 0.2668, 0.009], ["S", "4a", 0.1225, 0.49, 0.3725], ["S", "4a", 0.1274, 0.9684, 0.3741], ["S", "4a", 0.2418, 0.7335, 0.1275]]}}, "measured": ["Measured at an unlisted temperature: a = 15.149 Å, b = 7.476 Å and c = 10.589 Å (Eulenberger, Monatshefte für Chemie - Chemical Monthly, 1977; COD 9009692). The relaxed volume is 0.7% larger. In the measured cell, the relaxed fractional coordinates put the farthest atom 0.36 Å from its measured place. One Ag atom's 3 nearest Ag in the measured crystal lie at a mean of 3.10 Å, and in the relaxed one the same atoms lie at a mean of 2.98 Å. Either the calculation or the measurement may be at fault, since published coordinates are often much less sure than the cell."], "notes_on_the_results": {"notes": ["Relaxed Ag₈GeS₆: space group Pna2_1, 60 atoms in the primitive cell, 20.13 Å³ per atom, 6.20 g/cm³", "Neighbours: Ag1 and Ag6 have 4 S (3 at 2.50 to 2.62 and 1 at 3.14 to 3.34 Å) and 3 Ag at 2.95 to 3.35 Å [AgS₄, with angles of 87 to 135°; more S from 3.53 Å]. Ag2 has 4 S at 2.62 to 2.68 Å and 4 Ag at 2.95 to 3.22 Å [AgS₄ tetrahedron, angles 95 to 119°]. Ag3 and Ag7 have 4 S at 2.55 to 2.96 Å and 3 Ag at 2.91 to 3.09 Å [AgS₄, with angles of 81 to 143°]. Ag4 has 3 S (1 at 2.49, 1 at 2.52 and 1 at 2.91 Å, the nearest two 151° apart) and 5 Ag at 2.93 to 3.21 Å [1 more S at 3.47 Å]. Ag5 has 4 S (3 at 2.50 to 2.56 and 1 at 3.34 Å) and 4 Ag at 2.92 to 3.31 Å. Ag8 has 2 S at 2.43 and 2.45 Å (171° apart) and 5 Ag at 2.91 to 3.22 Å. Ge has 4 S (1 at 2.21, 1 at 2.22 and 2 at 2.23 Å) [GeS₄ tetrahedron]. S1 and S5 have 1 Ge at 2.22 to 2.23 Å and 4 Ag at 2.45 to 2.91 Å. S2 has 8 Ag (5 at 2.43 to 2.68 and 3 at 3.14 to 3.34 Å). S3 has 6 Ag at 2.50 to 2.62 Å. S4 has 1 Ge at 2.23 Å and 4 Ag (3 at 2.52 to 2.63 and 1 at 2.96 Å). S6 has 1 Ge at 2.21 Å and 3 Ag (1 at 2.50, 1 at 2.57 and 1 at 2.70 Å). The shortest Ag–Ge distance is 3.70 Å.", "DFT ends in this structure both from the starting structure and from a learned potential's guess.", "Formation energy: −0.225 eV per atom, from fcc Ag (space group Fm-3m), Ge (space group Fd-3m) and orthorhombic S₈ (space group Fddd).", "Magnetism: no moments survive from a start with parallel spins.", "Band gap (r²SCAN): 0.95 eV, direct, at Γ."]}, "run_times": {"this_calculation": ["The learned potential PET-MAD, first guess at the structure, which DFT may not use (60 atoms): 21 s on 4 vCPUs (AMD EPYC).", "r²SCAN single point, 5 runs (60 atoms): from 53 s (36 k-points) to 88 s (12 k-points, spin-polarised) on 16 vCPUs, summing to 5.8 min.", "r²SCAN relaxation, 2 runs (60 atoms): 56 s (12 k-points, 6 steps) and 80 s (16 k-points, 7 steps) on 16 vCPUs (AMD EPYC).", "r²SCAN single point with band energies, 2 runs (60 atoms, 24 k-points): 42 s (bands at 4 k-points) and 2.9 min (bands at 58 k-points) on 16 vCPUs (AMD EPYC).", "Together these used 3.1 vCPU-hours."]}}